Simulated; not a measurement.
{"formula": "CsGdSiS4", "space_group": "P2_12_12_1", "property": "band gap", "method": {"name": "HSE06, without phonons or spin–orbit coupling", "program": "dft", "known_error": "In our tests on 150 semiconductors to which it gave 1 to 4 eV, HSE06 missed the measured gap by 0.3 eV on average, and was up to about 1 eV too narrow in ionic ones."}, "notes": ["HSE06's band edges were sought on its k-mesh, at points where the ground state's bands lie at or near their edges, and where its own levels pointed to a narrower gap. So a place that symmetry doesn't fix is usually taken from those bands, and is only rough.", "HSE06 with spin–orbit coupling isn't set up here for magnets.", "Coordinates of k are in the reciprocal axes of the conventional cell.", "The remaining notes are on the crystal's structure and ground state.", "r²SCAN+rVV10 can choose the wrong magnetic order, or give one to a crystal that really has none."], "caution": "The crystal's structure or ground state is in some doubt; see the notes after the results.", "values": {"band_gap_eV": 3.89, "gap_type": "indirect, but nearly direct", "valence_top_at": "near k = (0.36, 0, 0)", "conduction_bottom_at": "zone-boundary point k = (0.5, 0, 0)", "least_direct_gap_eV": 3.91, "least_direct_gap_at": "zone-boundary point k = (0.5, 0, 0)", "band_gap_with_spin_orbit_eV": null}, "structure": {"cell": {"a": 6.348, "b": 6.689, "c": 17.59}, "sites": [["Cs", "4a", -0.0025, 0.01, 0.032], ["Gd", "4a", 0.2076, 0.5178, 0.7279], ["Si", "4a", 0.2106, 0.0193, 0.3343], ["S", "4a", 0.0531, 0.515, 0.0939], ["S", "4a", 0.0682, 0.748, 0.8553], ["S", "4a", 0.1052, 0.2457, 0.8465], ["S", "4a", 0.1134, 0.0696, 0.2205]], "relaxed_in": "r²SCAN+rVV10", "starting_structure": "a measured one from the Crystallography Open Database"}, "ground_state": {"method": "r²SCAN+rVV10", "program": "dft", "energy_above_hull_meV_per_atom": 0, "band_gap_eV": 3.02, "magnetic_order": "antiferromagnetic", "kind_of_order_is_decided_in_this_method": false}, "notes_on_the_results": {"notes": ["At their nearest, the two edges' k-points lie 0.13 Å⁻¹ apart.", "The remaining notes are on the crystal's structure and ground state.", "Learned potentials relaxed some other structures of this formula and put them higher, and DFT didn't calculate them, so one may still be lower.", "The magnetic order is undecided, since the lowest states are too close to rank with confidence.", "The gap depends on the order: in r²SCAN+rVV10 and on the same k-points, another state, with a net moment of 3.5 μB per formula unit, has a gap that is 0.07 eV narrower."]}, "run_times": {"this_property": ["HSE06 single point with band energies (28 atoms, 8 k-points, bands at 5 k-points, spin-polarised): 1.9 min on 32 vCPUs (AMD EPYC)."]}}